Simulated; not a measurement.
{"formula": "FeRuS2", "space_group": "P-4m2", "property": "band gap", "method": {"name": "HSE06, without phonons or spin–orbit coupling", "program": "dft", "known_error": "In our tests HSE06 left no gap in two magnets that are measured to have one of about 1 eV or more."}, "notes": ["The calculation keeps the crystal's symmetry, so it could miss a gap that needs orbitals or charges to order, or atoms to pair.", "The remaining notes are on the crystal's structure and ground state.", "r²SCAN+rVV10 can give a metal moments that are too large, or that the real one lacks, and can choose the wrong order.", "r²SCAN puts the magnetic metals Cr, Fe and Co too low in energy beside many of their compounds, so this crystal's energy above the hull may be too high."], "caution": "The crystal's structure or ground state is in some doubt; see the notes after the results.", "values": {"band_gap_eV": 0.0}, "structure": {"cell": {"a": 3.779, "c": 4.896}, "sites": [["Fe", "1a", 0, 0, 0], ["Ru", "1b", 0.5, 0.5, 0], ["S", "2g", 0, 0.5, 0.2572]], "relaxed_in": "r²SCAN+rVV10", "starting_structure": "a calculated one from the Alexandria database"}, "ground_state": {"method": "r²SCAN+rVV10", "program": "dft", "energy_above_hull_meV_per_atom": 190, "band_gap_eV": 0.0, "magnetic_order": "antiferromagnetic"}, "notes_on_the_results": {"notes": ["The bands touch, cross or nearly do, so any gap is under 0.05 eV.", "The band edges aren't followed once the gap has closed, so how far the bands overlap or have crossed is unknown.", "The remaining notes are on the crystal's structure and ground state.", "The ground state's bands, in r²SCAN+rVV10, touch or overlap only slightly, and that functional can close a real gap."]}, "run_times": {"this_property": ["HSE06 single point with band energies, 5 runs (8 atoms, 108 k-points, spin-polarised): from 40 s to 59 s (both of those: bands at 7 k-points) on 16 vCPUs (AMD EPYC), summing to 3.9 min.", "PBEsol+U single point, 2 runs (8 atoms, 3×3×3 k-mesh, spin-polarised): 6 to 8 s each on 4 vCPUs (AMD EPYC).", "PBEsol+U search for the lowest filling of the orbitals (8 atoms, 3×3×3 k-mesh, spin-polarised, light settings): 19 s on 4 vCPUs (AMD EPYC).", "Together these used 64 vCPU-minutes."]}}